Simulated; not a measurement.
{"step": "Cu(hfac)2* → Cu(CF3C(O)CC(CF3)O)(hfac)* + H*", "covered_by": "Al*, 29 in the cell, or 15.9 a nm²", "abbreviations": {"hfac": "hexafluoroacetylacetonate, C5HO2F6"}, "face": "θ-CuAl₂(001)", "about": "Part of a network of reactions for the thermal atomic layer deposition of CuAl2 on itself. The slab was cut from the crystal at rev-vdW-DF2's lattice (a = 6.044, c = 4.870 Å), and is 7.1 Å thick, with its lowest 55% of atoms held and Al outermost. In rev-vdW-DF2 it had the lowest surface energy of 29 endings of 9 low-index faces that aren't polar, each in its smallest cell, at chemical potentials midway between those of the film's equilibria with its two neighbouring solids. In rev-vdW-DF2's tests of this slab with Cl, CO and an adatom, a finer k-mesh than the energies' moved an energy of adsorption by up to 0.07 eV (5.8%), a wider cell (where the site was the same) by 0.02 eV (1.8%), and more held layers by 0.10 eV (8.0%), where the percentages are of those energies' mean size. The film is taken to be this form of the crystal, though it may grow in another, or be amorphous.", "method": "Plane-wave PAW DFT in our DFT code. rev-vdW-DF2 made the structures and vibrations, from starts that learned potentials proposed, and r²SCAN+rVV10, optB88-vdW and RPBE are single points on those structures. optB88-vdW is close kin to rev-vdW-DF2, so their agreement shows little. RPBE has no dispersion, so it binds large fragments too weakly, to the slab and to each other. A star marks what is adsorbed. Energies are electronic, with no zero-point energy unless they say so. PET-MAD ran with D3 dispersion. The slab is Al80Cu30, with its lowest 60 atoms held, in a cell of 1.83 nm² by 27.5 Å, with a dipole correction. Its k-mesh is 2×2 shifted for structures and 3×3 for energies, which are extrapolated from a Gaussian smearing of 0.2 eV. Each energy had a search for lower electronic states. rev-vdW-DF2's also tested for a magnet, and the other methods have spin only where it found one. In a bond or a structure the slab's atoms are marked (s) and the layer's (l), and z is from the slab's highest atom under the layer alone. Atoms count as bonded within 1.22 times the sum of their covalent radii plus 0.1 Å, and hollows of different stacking aren't told apart. Wavenumbers are with the slab held still, so by the reduced mass the stretch of a bond to one of its atoms is too low, by up to about half where that atom is much the lighter. The layer is held still too, so the stretch of a heavy atom's bond to one of its light atoms can be several times too low. The layer serves as the surface. Its atoms stay near their places in the lowest arrangement found in which all touch the slab, and none of the slab's moves by over about 1.8 Å. Each energy is taken against that layer alone. Whatever the equation names is added to the whole layer. Whether such a layer would form, or last at a process's temperature, isn't tested here. Each reactant and product is at its lowest found, in a cell of its own with the whole layer.", "the_layer_alone_in_rev-vdW-DF2": {"copies_by_their_bonds": {"Al to 4 Al and 1 Cu": 9, "Al to 2 Al": 7, "Al to 1 Al": 7, "no bond to the slab": 3, "Al to 3 Al": 2, "Al to 3 Al and 1 Cu": 1}, "contacts_of_bonding_length_between_copies": {"Al–Al": 73}}, "search": "The learned potential PET-MAD began 36 scans and 80 guesses with the bonds half made, and refined the lowest. DFT tried 2 of its lowest paths, and a lower one may exist. Moves between sites are taken to be faster than the step.", "known_errors": ["Against 15 barriers of small molecules on Ru, Rh, Ir and NiAl, derived from measurements (three are those of functionals that match molecular beams, one of them RPBE), the mean absolute error was 0.41 eV (46% of the mean size) in rev-vdW-DF2, 0.50 (55%) in r²SCAN+rVV10, 0.35 (39%) in optB88-vdW and 0.16 (18%) in RPBE. On average rev-vdW-DF2 put the 7 from the gas 0.56 eV (77%) too low, the 5 splittings on the surface 0.29 eV (31%) too low and the 3 recombinations 0.28 eV (22%) too high. In rev-vdW-DF2, 29 differences between them of over 0.2 eV (0.87 on average) were 58% off, and 86% had the right sign. So rev-vdW-DF2 missed our pass mark (0.2 eV and 25%, with differences under 50% off and 85% right in sign). RPBE met it. Trends between faces are barely tested. No measured case had a halogen, a precursor or a large ligand, or was on Mo or a silicide.", "In all 26 whole reactions that were checked against tabulated enthalpies (of metal halides, carbonyls and RuO₄), all four methods put the way from the gaseous precursor to the film too far uphill, by a mean 1.6 to 1.9 eV a molecule (47% to 57% of the mean size). Their spread doesn't show this error, and how it's shared among the steps is unknown.", "That check is of clean faces. Among spectators only two values were checked, water's binding among O on Ru and CO's barrier to burning among O on Rh (with 0.44 of a layer, against the measured 0.5), and the mean absolute error was 0.18 eV (20% of the mean size) in rev-vdW-DF2, 0.33 (37%) in r²SCAN+rVV10, 0.18 (21%) in optB88-vdW and 0.27 (30%) in RPBE. These are too few for a pass.", "A lower arrangement may exist. A fragment that is no step's reactant has seldom had such a start.", "Of 161 random states and tops on covered faces, a search twice as long from another seed found one lower by over 0.1 eV for 29 (18%), by 1.12 eV at most, and only a higher one for 25. It found one for 1 of the 2 that had none.", "In 14 random cases with no spin in the narrower cells, VASP's r²SCAN+rVV10 gave the saddles' heights over their two ends within 0.008 eV of this program's on average (1.0% of their mean size), and 0.04 eV at worst."], "outcome": "On the lowest proposed path DFT couldn't converge this step's saddle, so the barrier is only an estimate, which may be too high or too low. The top is no stationary point: DFT relaxed it with its reacting coordinates held where PET-MAD's path was highest, and with springs on any other bond within the adsorbate that was about to part. Its distances from the slab were held too, as a first relaxation slid away from that point or was otherwise unsound. ", "top_above_the_reactants_eV": {"clean": {"rev-vdW-DF2": 2.24, "r²SCAN+rVV10": 2.59, "optB88-vdW": 2.13, "RPBE": 2.33}}, "top_above_the_free_molecule_eV": {"clean": {"rev-vdW-DF2": -3.92, "r²SCAN+rVV10": -3.91, "optB88-vdW": -4.46, "RPBE": -0.94}}, "in_rev-vdW-DF2": {"apart": {"Cu(hfac)2*": "Cu to 4 Al; O to 1 Al (×3); C to 1 Al"}, "at_the_top": {"bonds_to_the_slab_Å": {"Cu1–Al(l)": [2.38, 2.46, 2.59, 2.62, 2.73], "O2–Al(l)": [1.86], "C4–Al(l)": [2.21], "H5–Al(l)": [1.8], "O7–Al(l)": [1.84], "O16–Al(l)": [1.76]}, "own_bonds_Å": {"O2–C3": 1.3, "Cu1–C4": 2.24, "C3–C4": 1.42, "C4–H5": 1.38, "C4–C6": 1.44, "C6–O7": 1.31, "C6–C8": 1.51, "C8–F9": 1.35, "C8–F10": 1.37, "C8–F11": 1.35, "C3–C12": 1.52, "C12–F13": 1.35, "C12–F14": 1.35, "C12–F15": 1.36, "O16–C17": 1.3, "C17–C18": 1.38, "C18–C20": 1.42, "Cu1–O21": 2.1, "C20–O21": 1.26, "C20–C22": 1.54, "C22–F23": 1.37, "C22–F24": 1.34, "C22–F25": 1.34, "C17–C26": 1.52, "C26–F27": 1.37, "C26–F28": 1.34, "C26–F29": 1.35}, "bader_charge_e": "not given, as its basins were doubtful", "work_function_eV": {"the_layer_alone": 4.29, "with_it": 4.83}, "moment_of_the_cell_μB": 0.39, "wavenumbers_cm-1": "1125i 17i 17 21 23 27 35 38 42 48 54 68 74 82 93 102 106 109 117 132 137 151 153 169 188 189 220 231 246 258 279 281 293 315 316 345 376 414 438 456 472 473 484 493 497 502 508 547 584 595 597 629 652 657 679 681 711 719 733 788 814 818 920 942 1006 1027 1040 1055 1062 1071 1117 1127 1128 1142 1146 1163 1201 1210 1222 1248 1265 1339 1405 1420 1468 1548 3137"}}, "notes": ["Cu(hfac)2* is bound differently on the clean face (Cu to 4 Al and 1 Cu; O to 1 Al (×3); C to 1 Al (×2); F to 1 Al; O to 2 Al), so the two faces' values are of unlike states."], "doubts": ["Some of these results are doubtful; see the notes after them."], "notes_on_the_results": {"doubts": ["On PET-MAD 27 of 112 starts of Cu(hfac)2* broke up, so it may split as it lands. Its state is only the lowest that stayed whole.", "On PET-MAD 41 of 112 starts of Cu(hfac)2* on the clean face broke up, so it may split as it lands. Its state is only the lowest that stayed whole.", "The clean face's top moves an atom of the slab by 0.8 Å, so it doesn't simply lie on the face as that was cut."]}, "run_times": ["a search for a fragment's layers with the learned potential PET-MAD (140 atoms): 4,751 s on 16 vCPUs (AMD EPYC).", "anneals by molecular dynamics, and relaxations with a learned potential, and not DFT (139 atoms): 157 s on one shared H100.", "relaxations with a learned potential, and not DFT (139 atoms): 3 s on one shared H100.", "rev-vdW-DF2 relaxation of a slab in our DFT code, 5 runs (139 atoms): 76 to 296 s each on 16 vCPUs (AMD EPYC, Intel Xeon).", "rev-vdW-DF2 single point on a slab in our DFT code, with a search for lower electronic states, 3 runs (139 atoms): 48 to 547 s each on 16 vCPUs (AMD EPYC, Intel Xeon).", "a search for a fragment's poses with the learned potential PET-MAD (168 atoms): 3,738 s on 16 vCPUs (Intel Xeon).", "a search for a step's saddles with the learned potential PET-MAD (168 atoms): 6,942 s on 16 vCPUs (Intel Xeon).", "rev-vdW-DF2 search for a saddle and its ends in our DFT code, with the learned potential PET-MAD choosing the steps, 2 runs (168 atoms): 6,854 to 10,367 s each on 16 vCPUs (AMD EPYC, Intel Xeon).", "r²SCAN+rVV10 single point on a slab in our DFT code, with a search for lower electronic states (139 atoms): 671 s on 16 vCPUs (Intel Xeon).", "optB88-vdW single point on a slab in our DFT code, with a search for lower electronic states (139 atoms): 62 s on 16 vCPUs (AMD EPYC).", "RPBE single point on a slab in our DFT code, with a search for lower electronic states (139 atoms): 63 s on 16 vCPUs (AMD EPYC).", "rev-vdW-DF2 relaxation of a held top in our DFT code, with the learned potential PET-MAD choosing the steps, 2 runs (168 atoms): 394 to 753 s each on 16 vCPUs (Intel Xeon).", "rev-vdW-DF2 single point on a slab in our DFT code, with a search for lower electronic states (168 atoms): 505 s on 32 vCPUs (AMD EPYC).", "r²SCAN+rVV10 single point on a slab in our DFT code, with a search for lower electronic states (168 atoms): 577 s on 32 vCPUs (Intel Xeon).", "optB88-vdW single point on a slab in our DFT code, with a search for lower electronic states (168 atoms): 961 s on 32 vCPUs (Intel Xeon).", "RPBE single point on a slab in our DFT code, with a search for lower electronic states (168 atoms): 199 s on 32 vCPUs (AMD EPYC).", "rev-vdW-DF2 force constants of an adsorbate by finite differences in our DFT code, 5 runs (168 atoms): 1,571 to 2,632 s each on 16 vCPUs (AMD EPYC)."]}